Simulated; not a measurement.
{"subject": "A step of wet etching: the Si–N bond of Si(NH₂)₂–NH in the ring Si(NH₂)₂NH(SiH₂NH)₂, attacked in water by H₃O⁺ (hydrolysis), with 3 further water molecules", "context": "The cluster is a free molecule that stands for one site of silicon nitride, with no lattice to hold it. The etchant is met in acid baths. Clusters and etchants are crossed systematically, so this needn't be a workable etch, and one step's rate isn't a film's etch rate.", "cluster_smiles": "N[Si:1]1(N)N[SiH2]N[SiH2][NH:2]1", "etchant_smiles": "[OH3+:3]", "numbered_atoms": "1 is the centre, 2 leaves it, and 3 or an atom like it attacks. Protons on N, O, S and halogens are free to move, so the names are of the starting forms.", "total_charge": 1, "method": {"search": "A learned potential (OrbMol-v2), with a correction for the solvent that we fitted to DFT, searched at random for the complexes, intermediates and saddles, with protons passing directly or by way of the other molecules. It kept only paths on which the named etchant breaks the named bond, though a water may bind the centre too, and which leave the cluster's other bonds whole. So an attack by another of the molecules, on another bond or on a capping group may be faster. Most of that search ran on a quicker network that we taught to copy the potential, which then refined the lowest. All structures are closed shells, so no path by way of radicals, or of the solid's own electrons and holes, was searched.", "structures_and_vibrations": "B3LYP-D4 in PySCF, in a C-PCM continuum of water with SMD's radii (but at least 2 Å for metals), then converged the lowest candidates, followed each saddle downhill to both its ends by relaxations in short steps, and gave the vibrations, by differences of its forces. Its basis is def2-SVP on H to F, and def2-TZVP on heavier atoms without the main groups' f functions, with diffuse functions on N, chalcogens and halogens. Every structure, vibration and energy here is from DFT or beyond. ", "energies": "Final energies are single points by PySCF, in the def2-TZVPD basis with density fitting, in SMD's continuum of water at 25 °C, with SMD18's radii for Br and I and at least 2 Å for each metal. Elements past Kr have def2's scalar-relativistic core potentials, and there is no other relativity, no spin–orbit coupling and no counterpoise correction. The second continuum is C-PCM, with 1.2 times the van der Waals radii (1.32 Å for H, and at least 2.4 Å for metals) and no surface tensions. The values in a vacuum are on the same structures. There most ions with two or more negative charges don't bind their last electrons, which only the basis holds in. CCSD(T) is a composite estimate of its basis limit in a vacuum, with ωB97M-V's solvation energy added: Hartree–Fock in quadruple zeta, MP2's correlation extrapolated from triple and quadruple zeta (both by PySCF), and Psi4's DLPNO-CCSD(T) less its local MP2 in triple zeta, with its normal cut-offs, but for a tight one on pairs and looser ones on triples. The bases are jun-cc-pV(n+d)Z for H, B to F and Al to Cl, cc-pwCVnZ for the d block, and aug-cc-pwCVnZ less its highest diffuse shell for the heavier p block, with core potentials from Cu on. The d block's outer cores and the heavier p block's d shells are correlated, and other cores are frozen. On 14 small reactions of ours, the local approximation was 0.014 eV (0.6% of their mean size) from canonical CCSD(T) on average, and at most 0.04 eV (3%), and bound every complex a little too weakly.", "charges_and_bond_orders": "Charges, Wiberg's bond orders (both in intrinsic atomic orbitals) and frontier levels are ωB97M-V's in SMD. Atoms are numbered by their lines in that point's own structure, and angles are in degrees.", "free_energies": "A free energy adds to each method's energy the zero-point and thermal terms of a rigid rotor and harmonic oscillator, with Grimme's free-rotor entropy for soft modes, at 1 mol/L. Each state is the lowest arrangement that was found for it, with no symmetry number or entropy of conformers, so values are for one bond. Changes of conformer and of hydrogen bonds, the moves of protons away from an intermediate's centre or within the reactants' and products' complexes, and a metal's uptake of water are all taken to be fast.", "barriers_and_rates": "The barrier is the largest rise in free energy along the path, from the separate reactants, their complex, or any intermediate that is reached before that rise's top. B3LYP-D4, with estimated thermal terms, judges which minima off the path are so reached. But where such a minimum seemed deep enough to raise the barrier, and its way in lay within about 30 kJ/mol of that top, ωB97M-V at 25 °C settles it for all methods. Every method's barrier is along the path that is lowest by ωB97M-V, which needn't be its own lowest. Rates are Eyring's, with no tunnelling or recrossing. The continuum is that of pure water at 25 °C at every temperature, which is a rough stand-in for a hot or concentrated bath, and its own entropy is counted in the energy. Bringing molecules together costs a gas's entropy here, so a barrier from the separate reactants probably grows too fast with temperature, by roughly 15 kJ/mol in 100 K, and these rates give no reliable activation energy."}, "known_errors": "These calculations missed their check against measurements, in every method. On 31 measured rates of molecules in water, ωB97M-V's barriers are 13 kJ/mol (17%) off on average, which is over a hundredfold in rate. It orders 49 of 53 clearly different pairs of molecules' rates rightly, but its differences are about as far off as the measured ones are large. Against 19 etch rates of Si, Ge and their compounds, each taken as one site's barrier, it's 27 kJ/mol (30%) off, and orders only 16 of 21 clear pairs rightly, so it doesn't predict selectivities. Its 22 activation energies are 30 kJ/mol (51%) too low on average. No molecule tested an oxidation, fluoride's attack on Si, or any bond of Si or Ge but Si–O, and nothing tested HfO₂, ZrO₂, a low-k film or any III–V compound but AlN. For Si–N bonds, ωB97M-V's barriers are 38 kJ/mol (40%) too low on average against six etch rates of silicon nitride, and they wrongly make it faster than silica in dilute HF. Water's own path also runs in such a bath, so a barrier above water's doesn't mean that this etchant slows the step. In our own tests, three new searches in place of the one, with an earlier and less thorough way of following them up, moved 102 barriers by 4 kJ/mol (6%) on average, 13 of them by over 10, and by at most 26. Converging and vibrating the structures again in a triple-zeta basis on every atom moved 21 smaller cases' barriers by 1.2 kJ/mol (1.4%) on average, and by at most 4. The forces leave out the grid's response. Adding it, on a finer grid, moved 34 structures' free energies by 0.3 kJ/mol on average (0.4% of a typical barrier), and by at most 3.", "separate_reactants": {"about": "The zero of every level is the cluster alone at 1 mol/L, and the etchant together with its waters at 1 mol/L, each in the continuum.", "cluster": {"centre": "Si2", "centre's_charge": 1.74, "centre's_neighbours": [{"atoms": "Si2–N8", "group": "NH(Si), which leaves", "length_ang": 1.729, "bond_order": 0.75, "charge": -1.21, "hydrogen_bonds_accepted": 0}, {"atoms": "Si2–N1", "group": "NH₂", "length_ang": 1.717, "bond_order": 0.82, "charge": -1.05, "hydrogen_bonds_accepted": 0, "angle_from_the_leaving_atom": 105}, {"atoms": "Si2–N3", "group": "NH₂", "length_ang": 1.718, "bond_order": 0.82, "charge": -1.05, "hydrogen_bonds_accepted": 0, "angle_from_the_leaving_atom": 121}, {"atoms": "Si2–N4", "group": "NH(Si)", "length_ang": 1.736, "bond_order": 0.74, "charge": -1.2, "hydrogen_bonds_accepted": 0, "angle_from_the_leaving_atom": 103}], "highest_filled_eV": -9.247, "lowest_empty_eV": 0.803}, "etchant_with_its_waters": {"molecules": "H₃O⁺ + 3 H₂O", "highest_filled_eV": -12.24, "imaginary_modes_counted_as_real_per_cm": ["30i"]}}, "mechanism": "associative: the centre takes a new group, and the bond breaks afterwards", "lowest_path_found": [{"point": "the reactants' complex", "molecules": "Si₃H₁₂N₅⁺ + 4 H₂O", "free_energy_at_25_C_kJ_per_mol": {"ωB97M-V": -19.9, "PBE0-D3(BJ)": -27.9, "r²SCAN-D4": -22.8, "LC-ωPBE-D3(BJ)": -24.3, "ωB97M-V in C-PCM": -21.4}, "energy_without_thermal_terms_by_ωB97M-V_kJ_per_mol": -98.0, "centre": "Si2", "centre's_charge": 1.78, "centre's_neighbours": [{"atoms": "Si2–N8", "group": "NH(Si), which leaves", "length_ang": 1.703, "bond_order": 0.82, "charge": -1.2, "hydrogen_bonds_accepted": 0}, {"atoms": "Si2–N1", "group": "NH₃", "length_ang": 1.838, "bond_order": 0.55, "charge": -0.8, "hydrogen_bonds_accepted": 0, "angle_from_the_leaving_atom": 107}, {"atoms": "Si2–N3", "group": "NH₂", "length_ang": 1.708, "bond_order": 0.85, "charge": -1.01, "hydrogen_bonds_accepted": 1, "angle_from_the_leaving_atom": 118}, {"atoms": "Si2–N4", "group": "NH(Si)", "length_ang": 1.696, "bond_order": 0.83, "charge": -1.19, "hydrogen_bonds_accepted": 0, "angle_from_the_leaving_atom": 109}]}, {"point": "saddle 1", "what": "Between the two ends of its descents, Si2–O12 forms.", "unstable_mode_per_cm": "121i", "that_mode_mostly_changes": ["Si2–O12"], "free_energy_at_25_C_kJ_per_mol": {"ωB97M-V": 6.0, "PBE0-D3(BJ)": 8.1, "r²SCAN-D4": 6.7, "LC-ωPBE-D3(BJ)": 5.8, "ωB97M-V in C-PCM": 1.6}, "energy_without_thermal_terms_by_ωB97M-V_kJ_per_mol": -77.1, "centre": "Si2", "centre's_charge": 1.74, "centre's_neighbours": [{"atoms": "Si2–N8", "group": "NH(Si), which leaves", "length_ang": 1.713, "bond_order": 0.79, "charge": -1.19, "hydrogen_bonds_accepted": 0}, {"atoms": "Si2–N1", "group": "NH₂", "length_ang": 1.728, "bond_order": 0.8, "charge": -0.99, "hydrogen_bonds_accepted": 1, "angle_from_the_leaving_atom": 122}, {"atoms": "Si2–N3", "group": "NH₃", "length_ang": 1.898, "bond_order": 0.51, "charge": -0.77, "hydrogen_bonds_accepted": 0, "angle_from_the_leaving_atom": 97}, {"atoms": "Si2–N4", "group": "NH(Si)", "length_ang": 1.71, "bond_order": 0.8, "charge": -1.19, "hydrogen_bonds_accepted": 0, "angle_from_the_leaving_atom": 112}, {"atoms": "Si2–O12", "group": "OH₂", "length_ang": 2.292, "bond_order": 0.2, "charge": -0.72, "hydrogen_bonds_accepted": 0, "angle_from_the_leaving_atom": 82}]}, {"point": "intermediate 1", "what": "an adduct", "molecules": "Si₃H₁₄N₅O⁺ + 3 H₂O", "free_energy_at_25_C_kJ_per_mol": {"ωB97M-V": -7.1, "PBE0-D3(BJ)": -7.4, "r²SCAN-D4": -9.1, "LC-ωPBE-D3(BJ)": -11.9, "ωB97M-V in C-PCM": -9.5}, "energy_without_thermal_terms_by_ωB97M-V_kJ_per_mol": -88.1, "centre": "Si2", "centre's_charge": 1.71, "centre's_neighbours": [{"atoms": "Si2–N8", "group": "NH(Si), which leaves", "length_ang": 1.76, "bond_order": 0.7, "charge": -1.17, "hydrogen_bonds_accepted": 1}, {"atoms": "Si2–N1", "group": "NH₂", "length_ang": 1.708, "bond_order": 0.86, "charge": -1.02, "hydrogen_bonds_accepted": 0, "angle_from_the_leaving_atom": 123}, {"atoms": "Si2–N3", "group": "NH₃", "length_ang": 1.979, "bond_order": 0.44, "charge": -0.76, "hydrogen_bonds_accepted": 0, "angle_from_the_leaving_atom": 92}, {"atoms": "Si2–N4", "group": "NH(Si)", "length_ang": 1.738, "bond_order": 0.74, "charge": -1.19, "hydrogen_bonds_accepted": 0, "angle_from_the_leaving_atom": 112}, {"atoms": "Si2–O12", "group": "OH₂", "length_ang": 1.907, "bond_order": 0.39, "charge": -0.7, "hydrogen_bonds_accepted": 0, "angle_from_the_leaving_atom": 88}], "imaginary_modes_counted_as_real_per_cm": ["39i"]}, {"point": "saddle 2", "what": "Between the two ends of its descents, H30 moves from O9 to O10 and H32 moves from O12 to O9.", "unstable_mode_per_cm": "381i", "that_mode_mostly_changes": ["O10–H30", "O9–H30"], "free_energy_at_25_C_kJ_per_mol": {"ωB97M-V": 17.1, "PBE0-D3(BJ)": 6.3, "r²SCAN-D4": 1.3, "LC-ωPBE-D3(BJ)": 9.6, "ωB97M-V in C-PCM": 17.9}, "energy_without_thermal_terms_by_ωB97M-V_kJ_per_mol": -72.4, "centre": "Si2", "centre's_charge": 1.71, "centre's_neighbours": [{"atoms": "Si2–N8", "group": "NH(Si), which leaves", "length_ang": 1.774, "bond_order": 0.69, "charge": -1.15, "hydrogen_bonds_accepted": 1}, {"atoms": "Si2–N1", "group": "NH₂", "length_ang": 1.747, "bond_order": 0.78, "charge": -0.99, "hydrogen_bonds_accepted": 1, "angle_from_the_leaving_atom": 122}, {"atoms": "Si2–N3", "group": "NH₃", "length_ang": 2.039, "bond_order": 0.4, "charge": -0.76, "hydrogen_bonds_accepted": 0, "angle_from_the_leaving_atom": 89}, {"atoms": "Si2–N4", "group": "NH(Si)", "length_ang": 1.746, "bond_order": 0.75, "charge": -1.18, "hydrogen_bonds_accepted": 0, "angle_from_the_leaving_atom": 114}, {"atoms": "Si2–O12", "group": "OH", "length_ang": 1.789, "bond_order": 0.51, "charge": -0.84, "hydrogen_bonds_accepted": 1, "angle_from_the_leaving_atom": 89}], "other_changing_bonds": [{"atoms": "O9–H30", "length_ang": 1.14, "bond_order": 0.49}, {"atoms": "O9–H32", "length_ang": 1.046, "bond_order": 0.62}, {"atoms": "O10–H30", "length_ang": 1.297, "bond_order": 0.35}, {"atoms": "O12–H32", "length_ang": 1.484, "bond_order": 0.21}]}, {"point": "intermediate 2", "what": "an adduct", "molecules": "Si₃H₁₄N₅O⁺ + 3 H₂O", "free_energy_at_25_C_kJ_per_mol": {"ωB97M-V": -13.3, "PBE0-D3(BJ)": -17.8, "r²SCAN-D4": -17.1, "LC-ωPBE-D3(BJ)": -17.1, "ωB97M-V in C-PCM": -17.2}, "energy_without_thermal_terms_by_ωB97M-V_kJ_per_mol": -102.6, "centre": "Si2", "centre's_charge": 1.73, "centre's_neighbours": [{"atoms": "Si2–N8", "group": "NH(Si), which leaves", "length_ang": 1.76, "bond_order": 0.7, "charge": -1.18, "hydrogen_bonds_accepted": 0}, {"atoms": "Si2–N1", "group": "NH₂", "length_ang": 1.757, "bond_order": 0.73, "charge": -1.0, "hydrogen_bonds_accepted": 1, "angle_from_the_leaving_atom": 117}, {"atoms": "Si2–N3", "group": "NH₃", "length_ang": 2.033, "bond_order": 0.4, "charge": -0.77, "hydrogen_bonds_accepted": 0, "angle_from_the_leaving_atom": 87}, {"atoms": "Si2–N4", "group": "NH(Si)", "length_ang": 1.836, "bond_order": 0.6, "charge": -1.18, "hydrogen_bonds_accepted": 0, "angle_from_the_leaving_atom": 92}, {"atoms": "Si2–O11", "group": "OH", "length_ang": 1.685, "bond_order": 0.7, "charge": -0.91, "hydrogen_bonds_accepted": 0, "angle_from_the_leaving_atom": 120}]}, {"point": "saddle 3", "what": "Between the two ends of its descents, H25 moves from O10 to N1 and H28 moves from N6 to O10.", "unstable_mode_per_cm": "943i", "that_mode_mostly_changes": ["N6–H28", "O10–H28"], "free_energy_at_25_C_kJ_per_mol": {"ωB97M-V": 14.4, "PBE0-D3(BJ)": 3.5, "r²SCAN-D4": 0.0, "LC-ωPBE-D3(BJ)": 6.2, "ωB97M-V in C-PCM": 11.3}, "energy_without_thermal_terms_by_ωB97M-V_kJ_per_mol": -55.8, "centre": "Si2", "centre's_charge": 1.73, "centre's_neighbours": [{"atoms": "Si2–N8", "group": "NH(Si), which leaves", "length_ang": 1.815, "bond_order": 0.62, "charge": -1.2, "hydrogen_bonds_accepted": 0}, {"atoms": "Si2–N1", "group": "NH₂", "length_ang": 1.781, "bond_order": 0.68, "charge": -0.98, "hydrogen_bonds_accepted": 1, "angle_from_the_leaving_atom": 95}, {"atoms": "Si2–N3", "group": "NH₃", "length_ang": 2.091, "bond_order": 0.37, "charge": -0.78, "hydrogen_bonds_accepted": 0, "angle_from_the_leaving_atom": 180}, {"atoms": "Si2–N4", "group": "NH(Si)", "length_ang": 1.751, "bond_order": 0.73, "charge": -1.18, "hydrogen_bonds_accepted": 0, "angle_from_the_leaving_atom": 95}, {"atoms": "Si2–O11", "group": "OH", "length_ang": 1.678, "bond_order": 0.72, "charge": -0.9, "hydrogen_bonds_accepted": 0, "angle_from_the_leaving_atom": 92}], "other_changing_bonds": [{"atoms": "N1–H25", "length_ang": 1.599, "bond_order": 0.21}, {"atoms": "N6–H28", "length_ang": 1.363, "bond_order": 0.37}, {"atoms": "O10–H25", "length_ang": 1.049, "bond_order": 0.63}, {"atoms": "O10–H28", "length_ang": 1.173, "bond_order": 0.47}], "other_imaginary_modes_counted_as_real_per_cm": ["59i"]}, {"point": "intermediate 3", "what": "an adduct", "molecules": "Si₃H₁₄N₅O⁺ + 3 H₂O", "free_energy_at_25_C_kJ_per_mol": {"ωB97M-V": -54.8, "PBE0-D3(BJ)": -59.1, "r²SCAN-D4": -59.7, "LC-ωPBE-D3(BJ)": -61.4, "ωB97M-V in C-PCM": -55.4}, "energy_without_thermal_terms_by_ωB97M-V_kJ_per_mol": -144.3, "centre": "Si2", "centre's_charge": 1.75, "centre's_neighbours": [{"atoms": "Si2–N8", "group": "NH(Si), which leaves", "length_ang": 1.758, "bond_order": 0.71, "charge": -1.18, "hydrogen_bonds_accepted": 1}, {"atoms": "Si2–N1", "group": "NH₃", "length_ang": 1.994, "bond_order": 0.43, "charge": -0.75, "hydrogen_bonds_accepted": 0, "angle_from_the_leaving_atom": 90}, {"atoms": "Si2–N3", "group": "NH₃", "length_ang": 1.986, "bond_order": 0.43, "charge": -0.76, "hydrogen_bonds_accepted": 0, "angle_from_the_leaving_atom": 92}, {"atoms": "Si2–N4", "group": "NH(Si)", "length_ang": 1.739, "bond_order": 0.74, "charge": -1.2, "hydrogen_bonds_accepted": 0, "angle_from_the_leaving_atom": 114}, {"atoms": "Si2–O10", "group": "OH", "length_ang": 1.648, "bond_order": 0.79, "charge": -0.92, "hydrogen_bonds_accepted": 0, "angle_from_the_leaving_atom": 122}], "imaginary_modes_counted_as_real_per_cm": ["6i"]}, {"point": "saddle 4", "what": "Between the two ends of its descents, H23 moves from O11 to N8.", "unstable_mode_per_cm": "398i", "that_mode_mostly_changes": ["O11–H23", "N8–H23"], "free_energy_at_25_C_kJ_per_mol": {"ωB97M-V": 10.2, "PBE0-D3(BJ)": -4.9, "r²SCAN-D4": -10.3, "LC-ωPBE-D3(BJ)": -1.4, "ωB97M-V in C-PCM": 8.1}, "energy_without_thermal_terms_by_ωB97M-V_kJ_per_mol": -76.7, "note": "By ωB97M-V, with the thermal terms, it lies under a neighbouring minimum, and so is no barrier from that side.", "centre": "Si2", "centre's_charge": 1.75, "centre's_neighbours": [{"atoms": "Si2–N8", "group": "NH₂(Si), which leaves", "length_ang": 1.905, "bond_order": 0.53, "charge": -1.01, "hydrogen_bonds_accepted": 0}, {"atoms": "Si2–N1", "group": "NH₃", "length_ang": 1.995, "bond_order": 0.44, "charge": -0.77, "hydrogen_bonds_accepted": 0, "angle_from_the_leaving_atom": 174}, {"atoms": "Si2–N3", "group": "NH₃", "length_ang": 1.87, "bond_order": 0.53, "charge": -0.79, "hydrogen_bonds_accepted": 0, "angle_from_the_leaving_atom": 89}, {"atoms": "Si2–N4", "group": "NH(Si)", "length_ang": 1.721, "bond_order": 0.82, "charge": -1.18, "hydrogen_bonds_accepted": 0, "angle_from_the_leaving_atom": 96}, {"atoms": "Si2–O10", "group": "OH", "length_ang": 1.643, "bond_order": 0.79, "charge": -0.92, "hydrogen_bonds_accepted": 0, "angle_from_the_leaving_atom": 94}], "other_changing_bonds": [{"atoms": "N8–H23", "length_ang": 1.173, "bond_order": 0.56}, {"atoms": "O11–H23", "length_ang": 1.386, "bond_order": 0.29}]}, {"point": "intermediate 4", "what": "an adduct", "molecules": "Si₃H₁₅N₅O²⁺ + OH⁻ + 2 H₂O", "free_energy_at_25_C_kJ_per_mol": {"ωB97M-V": 14.1, "PBE0-D3(BJ)": 0.6, "r²SCAN-D4": -4.9, "LC-ωPBE-D3(BJ)": 3.1, "ωB97M-V in C-PCM": 12.4}, "energy_without_thermal_terms_by_ωB97M-V_kJ_per_mol": -78.2, "centre": "Si2", "centre's_charge": 1.75, "centre's_neighbours": [{"atoms": "Si2–N8", "group": "NH₂(Si), which leaves", "length_ang": 1.932, "bond_order": 0.5, "charge": -0.97, "hydrogen_bonds_accepted": 0}, {"atoms": "Si2–N1", "group": "NH₃", "length_ang": 1.983, "bond_order": 0.45, "charge": -0.77, "hydrogen_bonds_accepted": 0, "angle_from_the_leaving_atom": 175}, {"atoms": "Si2–N3", "group": "NH₃", "length_ang": 1.866, "bond_order": 0.54, "charge": -0.8, "hydrogen_bonds_accepted": 0, "angle_from_the_leaving_atom": 88}, {"atoms": "Si2–N4", "group": "NH(Si)", "length_ang": 1.721, "bond_order": 0.82, "charge": -1.18, "hydrogen_bonds_accepted": 0, "angle_from_the_leaving_atom": 94}, {"atoms": "Si2–O10", "group": "OH", "length_ang": 1.635, "bond_order": 0.8, "charge": -0.92, "hydrogen_bonds_accepted": 0, "angle_from_the_leaving_atom": 94}]}, {"point": "saddle 5", "what": "Between the two ends of its descents, H23 moves from O12 to O9.", "unstable_mode_per_cm": "171i", "that_mode_mostly_changes": ["O9–H23", "O12–H23"], "free_energy_at_25_C_kJ_per_mol": {"ωB97M-V": 6.1, "PBE0-D3(BJ)": -3.6, "r²SCAN-D4": -7.7, "LC-ωPBE-D3(BJ)": -3.3, "ωB97M-V in C-PCM": 4.8}, "energy_without_thermal_terms_by_ωB97M-V_kJ_per_mol": -75.7, "note": "By ωB97M-V, with the thermal terms, it lies under a neighbouring minimum, and so is no barrier from that side.", "centre": "Si2", "centre's_charge": 1.75, "centre's_neighbours": [{"atoms": "Si2–N8", "group": "NH₂(Si), which leaves", "length_ang": 1.985, "bond_order": 0.45, "charge": -0.96, "hydrogen_bonds_accepted": 0}, {"atoms": "Si2–N1", "group": "NH₃", "length_ang": 1.98, "bond_order": 0.45, "charge": -0.77, "hydrogen_bonds_accepted": 0, "angle_from_the_leaving_atom": 175}, {"atoms": "Si2–N3", "group": "NH₃", "length_ang": 1.861, "bond_order": 0.54, "charge": -0.8, "hydrogen_bonds_accepted": 0, "angle_from_the_leaving_atom": 87}, {"atoms": "Si2–N4", "group": "NH(Si)", "length_ang": 1.722, "bond_order": 0.81, "charge": -1.18, "hydrogen_bonds_accepted": 0, "angle_from_the_leaving_atom": 93}, {"atoms": "Si2–O12", "group": "OH", "length_ang": 1.621, "bond_order": 0.85, "charge": -0.99, "hydrogen_bonds_accepted": 0, "angle_from_the_leaving_atom": 91}], "other_changing_bonds": [{"atoms": "O9–H23", "length_ang": 1.367, "bond_order": 0.31}, {"atoms": "O12–H23", "length_ang": 1.095, "bond_order": 0.54}]}, {"point": "intermediate 5", "what": "an adduct", "molecules": "Si₃H₁₄N₅O⁺ + 3 H₂O", "free_energy_at_25_C_kJ_per_mol": {"ωB97M-V": -10.0, "PBE0-D3(BJ)": -16.0, "r²SCAN-D4": -18.0, "LC-ωPBE-D3(BJ)": -18.8, "ωB97M-V in C-PCM": -2.0}, "energy_without_thermal_terms_by_ωB97M-V_kJ_per_mol": -100.5, "centre": "Si2", "centre's_charge": 1.72, "centre's_neighbours": [{"atoms": "Si2–N8", "group": "NH₂(Si), which leaves", "length_ang": 1.88, "bond_order": 0.52, "charge": -0.96, "hydrogen_bonds_accepted": 0}, {"atoms": "Si2–N1", "group": "NH₃", "length_ang": 2.007, "bond_order": 0.42, "charge": -0.76, "hydrogen_bonds_accepted": 0, "angle_from_the_leaving_atom": 88}, {"atoms": "Si2–N3", "group": "NH₃", "length_ang": 2.007, "bond_order": 0.42, "charge": -0.76, "hydrogen_bonds_accepted": 0, "angle_from_the_leaving_atom": 87}, {"atoms": "Si2–N4", "group": "NH(Si)", "length_ang": 1.736, "bond_order": 0.76, "charge": -1.19, "hydrogen_bonds_accepted": 0, "angle_from_the_leaving_atom": 109}, {"atoms": "Si2–O11", "group": "O", "length_ang": 1.583, "bond_order": 1.01, "charge": -1.06, "hydrogen_bonds_accepted": 2, "angle_from_the_leaving_atom": 120}]}, {"point": "saddle 6", "what": "Between the two ends of its descents, Si2–N8 breaks.", "unstable_mode_per_cm": "151i", "that_mode_mostly_changes": ["Si2–N8"], "free_energy_at_25_C_kJ_per_mol": {"ωB97M-V": -5.5, "PBE0-D3(BJ)": -9.7, "r²SCAN-D4": -14.7, "LC-ωPBE-D3(BJ)": -8.8, "ωB97M-V in C-PCM": -1.9}, "energy_without_thermal_terms_by_ωB97M-V_kJ_per_mol": -89.4, "centre": "Si2", "centre's_charge": 1.76, "centre's_neighbours": [{"atoms": "Si2–N8", "group": "NH₂(Si), which leaves", "length_ang": 2.459, "bond_order": 0.2, "charge": -0.98, "hydrogen_bonds_accepted": 0}, {"atoms": "Si2–N1", "group": "NH₃", "length_ang": 1.852, "bond_order": 0.55, "charge": -0.79, "hydrogen_bonds_accepted": 0, "angle_from_the_leaving_atom": 79}, {"atoms": "Si2–N3", "group": "NH₃", "length_ang": 1.92, "bond_order": 0.48, "charge": -0.77, "hydrogen_bonds_accepted": 0, "angle_from_the_leaving_atom": 170}, {"atoms": "Si2–N4", "group": "NH(Si)", "length_ang": 1.709, "bond_order": 0.79, "charge": -1.19, "hydrogen_bonds_accepted": 0, "angle_from_the_leaving_atom": 88}, {"atoms": "Si2–O11", "group": "O", "length_ang": 1.567, "bond_order": 1.06, "charge": -1.05, "hydrogen_bonds_accepted": 2, "angle_from_the_leaving_atom": 85}], "other_imaginary_modes_counted_as_real_per_cm": ["66i"]}, {"point": "the products' complex", "molecules": "Si₃H₁₆N₅O₂⁺ + 2 H₂O", "free_energy_at_25_C_kJ_per_mol": {"ωB97M-V": -109.5, "PBE0-D3(BJ)": -108.6, "r²SCAN-D4": -116.9, "LC-ωPBE-D3(BJ)": -111.1, "ωB97M-V in C-PCM": -112.7}, "energy_without_thermal_terms_by_ωB97M-V_kJ_per_mol": -202.1, "centre": "Si2", "centre's_charge": 1.79, "centre's_neighbours": [{"atoms": "Si2–N8", "group": "NH₂(Si), which leaves", "length_ang": 4.067, "bond_order": 0, "charge": -1.01, "hydrogen_bonds_accepted": 1}, {"atoms": "Si2–N1", "group": "NH₃", "length_ang": 1.956, "bond_order": 0.45, "charge": -0.76, "hydrogen_bonds_accepted": 0}, {"atoms": "Si2–N3", "group": "NH₃", "length_ang": 1.992, "bond_order": 0.43, "charge": -0.76, "hydrogen_bonds_accepted": 0}, {"atoms": "Si2–N4", "group": "NH(Si)", "length_ang": 1.73, "bond_order": 0.77, "charge": -1.19, "hydrogen_bonds_accepted": 0}, {"atoms": "Si2–O10", "group": "OH", "length_ang": 1.655, "bond_order": 0.73, "charge": -0.93, "hydrogen_bonds_accepted": 0}, {"atoms": "Si2–O11", "group": "OH", "length_ang": 1.668, "bond_order": 0.72, "charge": -0.91, "hydrogen_bonds_accepted": 0}]}], "another_path": {"mechanism": "associative: the centre takes a new group, and the bond breaks afterwards", "points": ["the reactants' complex", "saddle 1", "intermediate 1", "saddle 2", "intermediate 2", {"point": "saddle 7", "what": "Between the two ends of its descents, H26 moves from O10 to O9 and H29 moves from O9 to N8.", "unstable_mode_per_cm": "626i", "that_mode_mostly_changes": ["O10–H26", "O9–H26"], "free_energy_at_25_C_kJ_per_mol": {"ωB97M-V": 17.4, "PBE0-D3(BJ)": 4.5, "r²SCAN-D4": -2.0, "LC-ωPBE-D3(BJ)": 10.8, "ωB97M-V in C-PCM": 18.1}, "energy_without_thermal_terms_by_ωB97M-V_kJ_per_mol": -64.7, "centre": "Si2", "centre's_charge": 1.71, "centre's_neighbours": [{"atoms": "Si2–N8", "group": "NH(Si), which leaves", "length_ang": 1.845, "bond_order": 0.6, "charge": -1.13, "hydrogen_bonds_accepted": 1}, {"atoms": "Si2–N1", "group": "NH₃", "length_ang": 2.107, "bond_order": 0.36, "charge": -0.77, "hydrogen_bonds_accepted": 0, "angle_from_the_leaving_atom": 175}, {"atoms": "Si2–N3", "group": "NH₂", "length_ang": 1.755, "bond_order": 0.75, "charge": -0.99, "hydrogen_bonds_accepted": 1, "angle_from_the_leaving_atom": 94}, {"atoms": "Si2–N4", "group": "NH(Si)", "length_ang": 1.737, "bond_order": 0.78, "charge": -1.18, "hydrogen_bonds_accepted": 0, "angle_from_the_leaving_atom": 98}, {"atoms": "Si2–O12", "group": "OH", "length_ang": 1.7, "bond_order": 0.65, "charge": -0.87, "hydrogen_bonds_accepted": 1, "angle_from_the_leaving_atom": 91}], "other_changing_bonds": [{"atoms": "N8–H29", "length_ang": 1.59, "bond_order": 0.21}, {"atoms": "O9–H26", "length_ang": 1.182, "bond_order": 0.45}, {"atoms": "O9–H29", "length_ang": 1.055, "bond_order": 0.62}, {"atoms": "O10–H26", "length_ang": 1.242, "bond_order": 0.39}]}, {"point": "intermediate 6", "what": "an adduct", "molecules": "Si₃H₁₄N₅O⁺ + 3 H₂O", "free_energy_at_25_C_kJ_per_mol": {"ωB97M-V": -45.6, "PBE0-D3(BJ)": -47.8, "r²SCAN-D4": -49.6, "LC-ωPBE-D3(BJ)": -49.5, "ωB97M-V in C-PCM": -46.7}, "energy_without_thermal_terms_by_ωB97M-V_kJ_per_mol": -135.8, "centre": "Si2", "centre's_charge": 1.73, "centre's_neighbours": [{"atoms": "Si2–N8", "group": "NH₂(Si), which leaves", "length_ang": 2.002, "bond_order": 0.43, "charge": -0.94, "hydrogen_bonds_accepted": 0}, {"atoms": "Si2–N1", "group": "NH₃", "length_ang": 1.985, "bond_order": 0.43, "charge": -0.76, "hydrogen_bonds_accepted": 0, "angle_from_the_leaving_atom": 177}, {"atoms": "Si2–N3", "group": "NH₂", "length_ang": 1.744, "bond_order": 0.77, "charge": -1.01, "hydrogen_bonds_accepted": 1, "angle_from_the_leaving_atom": 89}, {"atoms": "Si2–N4", "group": "NH(Si)", "length_ang": 1.742, "bond_order": 0.75, "charge": -1.19, "hydrogen_bonds_accepted": 0, "angle_from_the_leaving_atom": 93}, {"atoms": "Si2–O12", "group": "OH", "length_ang": 1.655, "bond_order": 0.75, "charge": -0.93, "hydrogen_bonds_accepted": 0, "angle_from_the_leaving_atom": 92}]}, {"point": "saddle 8", "what": "Between the two ends of its descents, Si2–N8 breaks.", "unstable_mode_per_cm": "120i", "that_mode_mostly_changes": ["Si2–N8"], "free_energy_at_25_C_kJ_per_mol": {"ωB97M-V": -35.2, "PBE0-D3(BJ)": -35.3, "r²SCAN-D4": -38.4, "LC-ωPBE-D3(BJ)": -34.9, "ωB97M-V in C-PCM": -41.9}, "energy_without_thermal_terms_by_ωB97M-V_kJ_per_mol": -115.7, "centre": "Si2", "centre's_charge": 1.79, "centre's_neighbours": [{"atoms": "Si2–N8", "group": "NH₂(Si), which leaves", "length_ang": 2.582, "bond_order": 0.17, "charge": -0.99, "hydrogen_bonds_accepted": 0}, {"atoms": "Si2–N1", "group": "NH₃", "length_ang": 1.898, "bond_order": 0.5, "charge": -0.77, "hydrogen_bonds_accepted": 0, "angle_from_the_leaving_atom": 172}, {"atoms": "Si2–N3", "group": "NH₂", "length_ang": 1.717, "bond_order": 0.81, "charge": -1.01, "hydrogen_bonds_accepted": 1, "angle_from_the_leaving_atom": 80}, {"atoms": "Si2–N4", "group": "NH(Si)", "length_ang": 1.709, "bond_order": 0.78, "charge": -1.2, "hydrogen_bonds_accepted": 0, "angle_from_the_leaving_atom": 88}, {"atoms": "Si2–O12", "group": "OH", "length_ang": 1.622, "bond_order": 0.82, "charge": -0.91, "hydrogen_bonds_accepted": 0, "angle_from_the_leaving_atom": 84}]}, "the products' complex"]}, "net_reaction": {"about": "That bond's reaction with the neutral reagent, between separate molecules in the continuum with no explicit water, each at 1 mol/L but for water, which is pure. Against eight measured equilibria, ωB97M-V's net reactions are 28 kJ/mol (109%) too favourable for the four in which HF replaces a borate's OH, and 6 (47%) off on average for the rest.", "smiles": "N[Si]1(N)N[SiH2]N[SiH2]N1 + O >> N[SiH2]N[SiH2]N[Si](N)(N)O", "free_energy_at_25_C_kJ_per_mol": {"ωB97M-V": -29.6, "PBE0-D3(BJ)": -30.7, "r²SCAN-D4": -36.2, "LC-ωPBE-D3(BJ)": -26.7, "CCSD(T)": -25.9, "ωB97M-V in C-PCM": -31.9}, "energy_without_thermal_terms_by_ωB97M-V_kJ_per_mol": -65.0}, "other_saddles_or_held_points": {"about": "These are the structures' own B3LYP-D4 energies, with no thermal terms, above the reactants' complex. None is on the paths above.", "list": [{"between": ["intermediate 3", "intermediate 1"], "is_a_saddle": true, "energy_kJ_per_mol": 45.8, "changing_bonds_ang": ["O–H 1.30", "O–H 1.49", "O–H 1.14", "O–H 1.05"]}, {"between": ["intermediate 6", "intermediate 3"], "is_a_saddle": true, "energy_kJ_per_mol": 46.0, "changing_bonds_ang": ["N–H 1.24", "O–H 1.27"]}, {"between": ["intermediate 6", "intermediate 1"], "is_a_saddle": true, "energy_kJ_per_mol": 63.5, "changing_bonds_ang": ["N–H 1.64", "O–H 1.52", "O–H 1.03", "O–H 1.18", "O–H 1.24", "O–H 1.04"]}]}, "starts_in_the_search": 10415, "doubts": ["Some of these results are doubtful; see the notes after them."], "series": ["Si(NH₂)₂ in a ring of NH and SiH₂, in which what changes is the ring's size", "Si(NH₂)₂–NH in the ring Si(NH₂)₂NH(SiH₂NH)₂ with each etchant"], "structures_ang": {"the separate cluster": ["N -1.972 -1.270 1.023", "Si -0.538 -1.023 0.110", "N -0.107 -2.603 -0.409", "N 0.904 -0.410 0.858", "Si 1.445 1.198 1.162", "N 0.915 2.140 -0.181", "Si 0.084 1.504 -1.559", "N -0.930 0.209 -1.038", "H -2.522 -0.470 1.327", "H -2.019 -2.021 1.708", "H -0.824 -3.228 -0.771", "H 0.777 -2.756 -0.890", "H 1.495 -1.135 1.268", "H 0.911 1.803 2.416", "H 2.924 1.151 1.323", "H 0.984 3.156 -0.107", "H -0.739 2.572 -2.177", "H 1.061 1.038 -2.584", "H -1.848 0.144 -1.478"], "the reactants' complex": ["N 0.332 1.338 0.989", "Si 1.173 -0.205 0.450", "N 2.673 0.394 -0.103", "N 0.248 -0.877 -0.803", "Si -0.869 -2.199 -0.721", "N -1.191 -2.423 0.971", "Si -0.029 -2.430 2.258", "N 1.166 -1.268 1.780", "O -2.673 1.354 -1.119", "O -2.350 0.411 1.464", "O 2.016 1.822 -2.537", "O -0.286 2.745 -1.424", "H 0.832 1.847 1.728", "H 0.170 1.998 0.197", "H 3.146 1.110 0.452", "H 3.362 -0.289 -0.422", "H 0.335 -0.420 -1.713", "H -2.134 -1.869 -1.419", "H -0.296 -3.412 -1.360", "H -2.050 -2.942 1.174", "H 0.630 -3.744 2.473", "H -0.722 -2.064 3.518", "H 1.987 -1.213 2.388", "H -1.824 1.818 -1.308", "H -2.552 0.712 0.544", "H -2.697 0.610 -1.740", "H -0.618 1.101 1.354", "H -2.175 -0.545 1.377", "H 1.913 1.161 -3.240", "H 2.316 1.309 -1.746", "H 0.511 2.463 -1.943", "H -0.342 3.708 -1.517"], "saddle 1": ["N 0.781 -0.390 -1.759", "Si -0.534 -0.201 -0.653", "N -1.039 -2.026 -0.779", "N -2.006 0.556 -1.084", "Si -2.833 1.789 -0.203", "N -2.299 1.732 1.439", "Si -0.927 0.966 2.162", "N -0.289 -0.180 1.042", "O 2.792 1.639 0.554", "O 1.225 -3.272 0.532", "O 2.909 -1.091 -0.075", "O 0.301 1.925 -0.467", "H 1.157 0.444 -2.205", "H 0.714 -1.139 -2.448", "H -1.884 -2.210 -0.228", "H -1.237 -2.346 -1.734", "H -2.490 0.189 -1.904", "H -2.600 3.148 -0.767", "H -4.296 1.543 -0.310", "H -2.717 2.458 2.026", "H 0.067 1.994 2.576", "H -1.303 0.232 3.400", "H 0.327 2.469 -1.268", "H 2.220 -0.872 -0.763", "H 1.582 -4.110 0.200", "H 2.781 1.783 1.513", "H 3.710 -1.320 -0.571", "H 1.934 -2.609 0.373", "H 0.077 -1.036 1.459", "H 2.935 0.670 0.441", "H -0.286 -2.635 -0.396", "H 1.228 1.902 -0.105"], "intermediate 1": ["N 1.428 -1.137 -1.353", "Si 0.017 -0.861 -0.432", "N -0.308 -2.814 -0.389", "N -1.556 -0.543 -1.100", "Si -2.680 0.595 -0.456", "N -2.351 0.826 1.230", "Si -0.933 0.448 2.148", "N 0.019 -0.758 1.325", "O 2.626 1.849 0.513", "O 2.705 -0.286 2.180", "O 0.045 2.264 -2.760", "O 0.358 1.014 -0.464", "H 2.025 -0.387 -1.686", "H 1.751 -2.050 -1.656", "H -0.430 -3.210 -1.328", "H 0.456 -3.342 0.047", "H -1.985 -1.289 -1.647", "H -2.623 1.912 -1.152", "H -4.053 0.065 -0.670", "H -2.975 1.495 1.687", "H -0.125 1.670 2.394", "H -1.303 -0.109 3.474", "H 0.225 1.469 -1.350", "H 0.163 1.672 -3.520", "H 3.263 -1.007 1.851", "H 2.529 2.662 1.033", "H -0.871 2.579 -2.834", "H 1.785 -0.516 1.887", "H -0.062 -1.661 1.796", "H 2.792 1.129 1.175", "H -1.159 -3.043 0.133", "H 1.228 1.363 -0.076"], "saddle 2": ["N 1.164 -0.799 -1.631", "Si -0.284 -0.417 -0.731", "N -0.597 -2.430 -0.646", "N -1.860 -0.201 -1.451", "Si -2.924 1.018 -0.844", "N -2.711 1.168 0.872", "Si -1.304 0.830 1.822", "N -0.299 -0.370 1.042", "O 2.118 2.253 0.395", "O 2.332 0.268 1.773", "O 3.397 -1.394 -0.025", "O 0.050 1.341 -0.731", "H 1.584 -0.025 -2.144", "H 1.176 -1.630 -2.221", "H -1.441 -2.662 -0.114", "H -0.718 -2.852 -1.574", "H -2.344 -1.029 -1.795", "H -2.695 2.327 -1.515", "H -4.324 0.617 -1.141", "H -3.429 1.716 1.353", "H -0.514 2.059 2.088", "H -1.715 0.280 3.140", "H -0.076 1.770 -1.590", "H 2.594 -1.246 -0.601", "H 2.852 -0.379 1.216", "H 1.892 3.034 0.929", "H 3.373 -2.333 0.214", "H 1.383 -0.023 1.625", "H -0.415 -1.278 1.494", "H 2.307 1.372 1.094", "H 0.178 -2.934 -0.203", "H 1.248 1.949 -0.101"], "intermediate 2": ["N 1.148 -1.221 1.179", "Si 0.757 0.488 1.310", "N -0.561 -0.042 2.764", "N 1.930 1.027 0.003", "Si 1.931 0.648 -1.645", "N 0.312 1.280 -2.273", "Si -0.593 2.136 -0.920", "N -0.633 1.071 0.401", "O -0.770 -2.315 -0.494", "O -1.306 -0.934 -2.783", "O 1.425 1.442 2.529", "O -2.679 -1.711 1.420", "H 2.063 -1.434 0.787", "H -1.098 -1.486 -1.987", "H -0.105 -0.510 3.552", "H -1.020 0.786 3.152", "H 2.778 1.500 0.315", "H 2.981 1.367 -2.390", "H 1.886 -0.783 -2.011", "H -0.284 0.469 -2.594", "H 0.132 3.408 -0.748", "H -1.957 2.366 -1.436", "H -2.072 -1.965 0.685", "H -0.578 -3.259 -0.596", "H -1.043 -1.473 -3.544", "H -1.568 0.780 0.685", "H 0.978 -1.838 1.972", "H 0.434 1.888 -3.096", "H -3.314 -1.099 1.018", "H 2.152 2.022 2.266", "H -1.309 -0.667 2.421", "H -0.017 -1.939 0.057"], "saddle 3": ["N -0.614 1.144 1.020", "Si -0.241 -0.494 1.612", "N 1.433 0.395 2.496", "N 0.922 -1.396 0.663", "Si 0.536 -2.324 -0.724", "N -0.646 -1.356 -1.659", "Si -2.203 -1.247 -0.782", "N -1.694 -1.259 0.840", "O 2.806 1.457 -0.027", "O 0.259 0.995 -1.463", "O -0.714 -0.990 3.144", "O -0.860 2.673 -3.194", "H -1.614 1.340 0.966", "H -0.169 1.645 -2.096", "H 2.041 -0.283 2.965", "H 2.004 0.852 1.768", "H 1.912 -1.178 0.755", "H 1.748 -2.494 -1.558", "H -0.063 -3.651 -0.452", "H -0.733 -1.619 -2.647", "H -2.859 -0.010 -1.279", "H -3.075 -2.405 -1.089", "H -1.730 2.991 -2.902", "H 2.073 1.277 -0.646", "H -0.101 1.180 -0.495", "H -2.312 -1.736 1.494", "H -0.162 1.946 1.458", "H -0.140 -0.090 -1.660", "H -0.338 3.478 -3.336", "H -0.154 -0.757 3.896", "H 1.203 1.109 3.193", "H 3.485 0.807 -0.263"], "intermediate 3": ["N 0.810 0.658 -0.781", "Si 0.355 -0.910 0.364", "N -0.100 -2.546 1.394", "N 1.780 -0.658 1.328", "Si 2.117 0.761 2.251", "N 0.693 1.746 2.142", "Si -0.973 1.291 2.036", "N -1.075 -0.079 0.958", "O -1.267 0.940 -3.595", "O 0.304 -1.886 -0.963", "O 0.592 -1.049 -3.513", "O -2.689 0.781 -1.273", "H 0.886 1.531 -0.249", "H -2.124 0.479 -0.520", "H 0.613 -3.275 1.285", "H -0.189 -2.364 2.398", "H -0.035 -0.286 -3.598", "H 2.480 0.338 3.629", "H 3.236 1.591 1.731", "H 0.856 2.752 2.221", "H -1.584 0.886 3.329", "H -1.710 2.476 1.532", "H -1.818 -0.717 1.258", "H -0.959 1.856 -3.667", "H 0.456 -1.536 -1.878", "H 1.466 -0.687 -3.727", "H 1.710 0.525 -1.251", "H 0.117 0.824 -1.517", "H 2.233 -1.500 1.685", "H -3.395 0.120 -1.336", "H -0.982 -2.970 1.087", "H -1.803 0.908 -2.761"], "saddle 4": ["N 1.158 -1.303 2.327", "Si 0.138 -0.483 0.822", "N 1.650 -0.828 -0.223", "N -1.004 -1.767 0.906", "Si -2.565 -2.128 0.230", "N -2.577 -1.513 -1.384", "Si -1.319 -0.556 -2.036", "N -0.668 0.387 -0.669", "O 3.133 1.501 -0.545", "O 0.203 0.885 1.731", "O 0.827 2.332 -1.380", "O -0.215 3.370 0.775", "H 2.023 -0.787 2.522", "H 0.606 -1.255 3.189", "H 1.423 -1.040 -1.202", "H -1.451 0.938 -0.290", "H -1.137 3.622 0.617", "H -2.726 -3.602 0.289", "H -3.679 -1.523 1.006", "H -3.437 -1.608 -1.927", "H -1.837 0.348 -3.082", "H -0.154 -1.314 -2.554", "H 0.034 1.241 -1.062", "H 2.285 0.018 -0.260", "H 1.423 -2.288 2.206", "H 0.157 3.124 -0.131", "H -0.761 -2.495 1.579", "H -0.051 1.778 1.375", "H 0.670 2.641 -2.283", "H 2.290 1.930 -0.915", "H 2.224 -1.614 0.101", "H 3.338 1.987 0.267"], "intermediate 4": ["N 1.122 -1.251 2.417", "Si 0.234 -0.569 0.780", "N -0.609 0.693 1.866", "N -0.557 -2.084 0.579", "Si -1.831 -2.767 -0.389", "N -1.742 -2.000 -1.934", "Si -0.663 -0.716 -2.264", "N -0.641 0.246 -0.737", "O 2.453 1.264 -1.845", "O 1.741 -0.177 0.283", "O 0.396 2.659 -1.287", "O 0.152 3.246 1.194", "H 1.764 -2.017 2.185", "H 1.703 -0.532 2.862", "H -0.286 1.683 1.640", "H -1.625 0.450 -0.516", "H 0.266 3.101 0.184", "H -1.589 -4.229 -0.439", "H -3.179 -2.552 0.199", "H -2.468 -2.207 -2.621", "H -1.166 0.125 -3.367", "H 0.738 -1.115 -2.495", "H -0.226 1.230 -0.948", "H -1.629 0.697 1.732", "H 0.488 -1.610 3.140", "H 1.028 3.498 1.524", "H -0.222 -2.803 1.223", "H 1.972 0.331 -0.546", "H -0.105 3.156 -1.949", "H 1.683 1.928 -1.716", "H -0.467 0.571 2.875", "H 3.263 1.749 -1.628"], "saddle 5": ["N 2.885 0.280 -0.208", "Si 0.914 0.368 -0.031", "N 0.811 -1.234 -0.971", "N 1.049 0.246 1.681", "Si 0.035 -0.170 3.028", "N -1.495 0.576 2.736", "Si -1.858 1.370 1.267", "N -1.070 0.357 0.006", "O -1.008 1.712 -2.447", "O -1.363 -2.586 0.357", "O -0.295 -0.561 -3.484", "O 0.931 1.703 -0.952", "H 3.167 0.277 -1.194", "H 3.319 1.117 0.198", "H 0.141 -1.895 -0.530", "H 0.447 -1.056 -1.945", "H 2.006 0.374 2.017", "H 0.718 0.332 4.245", "H -0.150 -1.637 3.183", "H -2.269 0.367 3.369", "H -3.318 1.401 1.043", "H -1.274 2.716 1.105", "H 0.083 1.835 -1.632", "H -0.598 0.369 -3.219", "H -1.217 -2.978 1.232", "H -1.310 2.532 -2.860", "H 3.337 -0.527 0.236", "H -1.348 0.719 -0.932", "H -1.447 -0.602 0.085", "H 0.372 -0.430 -4.174", "H 1.696 -1.740 -1.077", "H -1.891 -3.237 -0.131"], "intermediate 5": ["N -1.816 -0.856 -0.634", "Si -0.053 0.101 -0.623", "N 1.692 1.074 -0.432", "N -0.847 1.564 -1.118", "Si -0.768 3.130 -0.391", "N -0.567 2.804 1.307", "Si -1.030 1.342 2.059", "N -0.086 -0.013 1.253", "O 3.036 -1.162 -2.530", "O 0.448 -3.475 -0.416", "O 0.622 -1.054 -1.470", "O -0.743 -2.698 1.922", "H -2.584 -0.428 -0.106", "H -0.273 -3.082 1.136", "H 2.427 0.419 -0.145", "H 1.753 1.871 0.212", "H -0.223 -2.976 2.691", "H 0.387 3.960 -0.809", "H -2.023 3.838 -0.737", "H -0.107 3.505 1.891", "H -2.430 0.948 1.816", "H -0.667 1.335 3.486", "H 0.875 0.000 1.621", "H 2.112 -1.118 -2.139", "H 1.350 -3.815 -0.319", "H -0.439 -0.957 1.559", "H -1.736 -1.825 -0.313", "H -2.138 -0.918 -1.606", "H -1.670 1.435 -1.707", "H 0.550 -2.573 -0.850", "H 1.977 1.422 -1.354", "H 2.971 -1.799 -3.256"], "saddle 6": ["N -1.703 -0.865 -0.592", "Si -0.102 0.048 -0.768", "N -0.060 -0.275 -2.661", "N -0.349 1.736 -0.870", "Si 0.416 3.080 -0.085", "N 0.061 2.940 1.596", "Si -0.997 1.766 2.269", "N -0.474 0.204 1.657", "O 3.212 -1.230 -2.061", "O 1.355 -2.742 1.255", "O 1.227 -0.678 -0.365", "O -1.333 -3.063 1.078", "H -2.427 -0.285 -0.149", "H -0.346 -3.042 1.200", "H -0.008 -1.276 -2.886", "H 0.790 0.145 -3.056", "H -1.524 -3.921 0.670", "H 1.890 3.106 -0.266", "H -0.150 4.294 -0.722", "H 0.576 3.531 2.250", "H -2.409 1.891 1.836", "H -0.922 1.884 3.746", "H 0.482 -0.033 1.931", "H 3.839 -0.496 -1.990", "H 1.643 -2.431 2.126", "H -1.059 -0.581 1.957", "H -1.596 -1.724 0.016", "H -2.107 -1.191 -1.479", "H -0.900 2.025 -1.681", "H 1.347 -1.926 0.668", "H -0.848 0.108 -3.198", "H 2.476 -0.999 -1.427"], "the products' complex": ["N 2.301 -2.095 1.135", "Si 0.703 -0.979 1.303", "N -0.980 0.068 1.495", "N 1.644 0.463 1.141", "Si 1.282 2.137 0.892", "N 0.342 2.354 -0.542", "Si 0.714 1.726 -2.105", "N -0.229 0.304 -2.442", "O -2.847 0.582 -1.536", "O 0.091 -1.760 -0.022", "O 0.488 -1.674 2.803", "O -2.607 -1.822 -0.299", "H 2.055 -3.087 1.214", "H -2.915 -2.544 -0.867", "H -1.789 -0.554 1.598", "H -1.184 0.650 0.673", "H 2.653 0.312 1.161", "H 2.605 2.805 0.832", "H 0.475 2.729 1.988", "H -0.509 2.912 -0.453", "H 0.380 2.695 -3.175", "H 2.176 1.464 -2.092", "H -0.020 -0.512 -1.858", "H -1.931 0.550 -1.936", "H -0.890 -1.794 -0.157", "H -0.259 0.009 -3.421", "H 2.763 -1.982 0.228", "H 3.006 -1.912 1.856", "H -2.814 -0.987 -0.794", "H -0.258 -1.403 3.356", "H -0.994 0.690 2.311", "H -3.454 0.656 -2.287"], "saddle 7": ["N 1.875 1.363 1.374", "Si 0.191 0.612 0.354", "N -0.065 -0.306 1.828", "N -0.303 2.265 0.151", "Si -1.549 2.925 -0.849", "N -1.731 1.937 -2.258", "Si -1.615 0.219 -2.190", "N -1.212 -0.183 -0.542", "O -0.857 -2.799 -0.668", "O 1.554 -2.693 -0.594", "O 1.821 -2.375 2.019", "O 1.298 -0.015 -0.773", "H 2.438 2.005 0.806", "H 1.625 1.882 2.222", "H -1.216 -3.223 0.130", "H -0.968 -0.770 1.916", "H 0.239 2.980 0.634", "H -2.836 3.017 -0.101", "H -1.179 4.306 -1.251", "H -2.014 2.393 -3.127", "H -0.580 -0.304 -3.113", "H -2.902 -0.443 -2.535", "H 2.173 0.392 -0.823", "H 1.456 -3.074 2.582", "H 1.757 -2.725 0.389", "H 0.323 -2.851 -0.633", "H 2.503 0.610 1.672", "H -2.059 -0.152 0.035", "H -1.038 -1.763 -0.579", "H 1.123 -1.657 1.997", "H 0.147 0.147 2.716", "H 1.599 -1.716 -0.790"], "intermediate 6": ["N -2.607 0.795 -1.143", "Si -0.801 0.504 -0.373", "N -0.152 0.471 -1.991", "N -0.949 1.955 0.578", "Si 0.109 3.093 1.333", "N 1.284 2.154 2.192", "Si 1.307 0.448 2.090", "N 1.027 0.107 0.340", "O -0.114 -2.996 1.392", "O 0.160 -2.234 -2.758", "O 1.723 -2.650 -0.575", "O -1.428 -0.889 0.264", "H -2.704 1.678 -1.654", "H -3.335 0.790 -0.421", "H -0.691 0.903 -2.741", "H 0.831 0.696 -2.136", "H -1.912 2.286 0.647", "H 0.820 3.991 0.384", "H -0.729 3.944 2.214", "H 2.108 2.621 2.573", "H 0.222 -0.245 2.810", "H 2.628 -0.077 2.490", "H 1.716 0.668 -0.179", "H -0.038 -1.289 -2.517", "H -2.857 0.045 -1.795", "H 0.277 -2.909 2.274", "H -0.688 -2.698 -2.681", "H 1.209 -2.610 -1.423", "H 1.266 -0.869 0.087", "H 2.558 -3.097 -0.776", "H 0.649 -3.015 0.765", "H -0.892 -1.573 0.730"], "saddle 8": ["N -2.950 0.506 -0.295", "Si -1.119 0.336 0.172", "N -0.512 0.866 -1.345", "N -1.039 1.439 1.475", "Si -0.227 2.964 1.546", "N 1.445 2.624 1.292", "Si 2.153 1.074 1.553", "N 1.402 -0.115 0.509", "O -0.160 -1.470 -2.966", "O 1.455 -3.263 -1.682", "O 0.652 -3.039 0.891", "O -1.284 -1.237 0.536", "H -3.216 1.471 -0.525", "H -3.558 0.216 0.480", "H -1.131 1.439 -1.921", "H 0.434 1.234 -1.406", "H -1.569 1.180 2.309", "H -0.674 3.927 0.507", "H -0.539 3.536 2.880", "H 2.067 3.383 1.010", "H 1.918 0.564 2.925", "H 3.609 1.219 1.310", "H 1.798 -0.176 -0.431", "H 0.875 -2.634 -2.184", "H -3.213 -0.077 -1.099", "H -0.279 -0.651 -2.421", "H 1.322 -4.125 -2.105", "H 0.947 -3.226 -0.040", "H 1.430 -1.062 0.898", "H 0.296 -3.874 1.230", "H 0.203 -1.160 -3.810", "H -0.534 -1.867 0.706"]}, "notes_on_the_results": {"doubts": ["Another path's highest level is nearly as low, and its barrier differs by over 10 kJ/mol. Which of the two is taken is uncertain."]}, "run_times": ["search by a learned potential (OrbMol-v2) plus a model of solvation (32 atoms): 952 s on 32 vCPUs (AMD EPYC).", "convergence of saddles, with the descents to their ends, by B3LYP-D4 in C-PCM water, in PySCF, 11 runs (32 atoms): 323 to 892 s each on 16 vCPUs (AMD EPYC).", "relaxation of the lowest candidates by B3LYP-D4 in C-PCM water, in PySCF, 8 runs (32 atoms): 345 to 657 s each on 16 vCPUs (AMD EPYC, Intel Xeon).", "vibrations by B3LYP-D4 in C-PCM water, in PySCF, 16 runs (32 atoms): 675 to 1,353 s each on 32 vCPUs (AMD EPYC, Intel Xeon).", "def2-TZVPD single points in PySCF, in four functionals in SMD water, and in ωB97M-V also in C-PCM and a vacuum, 19 runs (32 atoms): 543 to 762 s each on 8 vCPUs (AMD EPYC, Intel Xeon).", "search by a learned potential (OrbMol-v2) plus a model of solvation, 3 runs (13 to 22 atoms): 238 to 318 s each on 16 vCPUs (AMD EPYC).", "relaxation of the lowest candidates by B3LYP-D4 in C-PCM water, in PySCF, 2 runs (19 to 22 atoms): 188 to 298 s each on 8 vCPUs (AMD EPYC).", "vibrations by B3LYP-D4 in C-PCM water, in PySCF, 2 runs (19 to 22 atoms): 289 to 498 s each on 16 vCPUs (AMD EPYC, Intel Xeon).", "relaxation of the lowest candidates by B3LYP-D4 in C-PCM water, in PySCF, 2 runs (3 to 13 atoms): 17 to 107 s each on 4 vCPUs (AMD EPYC).", "vibrations by B3LYP-D4 in C-PCM water, in PySCF, 2 runs (3 to 13 atoms): 7 to 149 s each on 4 vCPUs (AMD EPYC, Intel Xeon).", "search by a learned potential (OrbMol-v2) plus a model of solvation (3 atoms): 10 s on 4 vCPUs (AMD EPYC).", "def2-TZVPD single points in PySCF, in four functionals in SMD water, and in ωB97M-V also in C-PCM and a vacuum, 4 runs (3 to 22 atoms): 18 to 554 s each on 4 vCPUs (AMD EPYC, Intel Xeon)."]}